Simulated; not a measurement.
{"formula": "Gd2Cl3", "space_group": "C2/m", "property": "lattice thermal conductivity", "of": {"temperature_K": 300}, "method": {"name": "the phonons' Boltzmann equation with three-phonon, four-phonon and isotope scattering but none by spins, and wave-like tunnelling between branches, on forces from r²SCAN+rVV10", "program": "The DFT code, phono3py 4.13 and FourPhonon 1.3, with our own scripts for the force constants", "known_error": "In our test of r²SCAN near 300 K on 44 crystals that are bonded in three dimensions, it lay typically 13% above single crystals' measured values and 50% above polycrystals', and one in ten was off by a factor of 2. None of those was a metal or a magnet, or held hydrogen."}, "notes": ["The conductivity is a mean over directions, for the perfect lattice as it is at 0 K, whether or not that survives to this temperature.", "The forces are those of the antiferromagnetic state that was calculated, at 0 K. Heat that the spins carry is left out, and so is their scattering of phonons. That scattering would lower the lattice's part, above all where the spins are disordered. In our test at 300 K, MnF₂, MnO and MnTe, and NiO and Fe₂O₃ with a U, came out at 0.7 to 1.4 times their measured conductivities, but Cr₂O₃ at 3.4 times.", "The strongest bonds set the cubic forces' share, which says little of a loosely held atom.", "The carriers' medians are weighted by the heat that each mode carries, and that of the free path needn't be the product of the other two. These medians follow whichever modes still carry the heat, so more scattering can raise them.", "The carriers' speed along a direction is only its part that way, and the figures that name no direction are of the mean.", "Branches are counted from the lowest at each wavevector.", "The phonons' mesh has 1,050 wavevectors, and a listed mode's share of the heat is that of all its equivalent wavevectors together. The modes nearest Γ also stand for the longer waves that the mesh misses, so their shares, and those of the lowest frequencies, depend on the mesh.", "Tunnelling between branches is in the conductivity, and is left out of the shares of the heat and of the medians.", "An element's sites are numbered in the order in which the structure lists them.", "The heat capacity and the diffusivity too are the vibrations' alone.", "Wavevectors q are in the reciprocal axes of the conventional cell.", "The remaining notes are on the crystal's structure and ground state.", "r²SCAN+rVV10 can choose the wrong magnetic order, or give one to a crystal that really has none."], "caution": "Some of these results are doubtful; see the notes after them.", "values": {"conductivity_W_per_m_K": 3.5, "conductivity_by_axis_W_per_m_K": {"a": 2.3, "b": 5.5, "c": 2.0}, "principal_conductivities_W_per_m_K": [1.7, 3.3, 5.5], "isotopically_pure_conductivity_W_per_m_K": 3.6, "conductivity_in_100_nm_grains_W_per_m_K": 2.4, "conductivity_by_axis_within_one_100_nm_grain_W_per_m_K": {"a": 1.4, "b": 3.9, "c": 1.3}, "frequency_below_which_heat_is_carried_in_100_nm_grains_cm-1": {"50%": 55, "90%": 96}, "percent_of_heat_by_the_lowest_three_branches_in_100_nm_grains": 61, "lattice_thermal_diffusivity_mm2_per_s": 2.4, "isochoric_heat_capacity_MJ_per_m3_K": 1.49, "heat_carriers": {"median_free_path_nm": 32, "median_speed_km_per_s": 1.7, "median_lifetime_ps": 17, "percent_of_heat_capacity_that_carries_half_the_heat": 1.7}, "heat_carriers_along_the_best_direction": {"median_speed_km_per_s": 1.4, "median_lifetime_ps": 15, "percent_of_heat_capacity_that_carries_half_the_heat": 1.7}, "heat_carriers_along_the_worst_direction": {"median_speed_km_per_s": 1.1, "median_lifetime_ps": 23, "percent_of_heat_capacity_that_carries_half_the_heat": 0.54}, "frequency_below_which_heat_is_carried_cm-1": {"50%": 42, "90%": 90}, "percent_of_heat_by_frequency_cm-1": {"0 to 20": 18, "20 to 40": 30, "40 to 60": 19, "60 to 80": 18, "80 to 100": 9, "100 to 120": 2, "over 120": 3}, "percent_of_heat_by_branch": {"1": 19, "2": 24, "3": 28, "4": 5, "5": 5, "6": 4, "7 to 30": 15}, "modes_that_carry_the_most_heat": [{"branch": 3, "at": "q = (0, 1/15, 0)", "equivalent_wavevectors": 2, "frequency_cm-1": 20, "speed_km_per_s": 3.5, "lifetime_ps": 88, "percent_of_heat": 2.1}, {"branch": 3, "at": "q = (0, 0, 1/7)", "equivalent_wavevectors": 2, "frequency_cm-1": 18, "speed_km_per_s": 3.5, "lifetime_ps": 100, "percent_of_heat": 2.0}, {"branch": 3, "at": "q = (1/5, 1/15, −1/7)", "equivalent_wavevectors": 4, "frequency_cm-1": 24, "speed_km_per_s": 3.2, "lifetime_ps": 65, "percent_of_heat": 1.9}, {"branch": 3, "at": "q = (1/5, 1/15, 0)", "equivalent_wavevectors": 4, "frequency_cm-1": 28, "speed_km_per_s": 3.5, "lifetime_ps": 46, "percent_of_heat": 1.7}, {"branch": 3, "at": "q = (0, 1/15, 1/7)", "equivalent_wavevectors": 4, "frequency_cm-1": 27, "speed_km_per_s": 3.4, "lifetime_ps": 40, "percent_of_heat": 1.4}, {"branch": 2, "at": "q = (0, 1/15, 1/7)", "equivalent_wavevectors": 4, "frequency_cm-1": 15, "speed_km_per_s": 2.0, "lifetime_ps": 110, "percent_of_heat": 1.3}, {"branch": 1, "at": "q = (1/5, 0, −1/7)", "equivalent_wavevectors": 2, "frequency_cm-1": 9, "speed_km_per_s": 1.7, "lifetime_ps": 260, "percent_of_heat": 1.2}, {"branch": 3, "at": "q = (1/5, 0, 0)", "equivalent_wavevectors": 2, "frequency_cm-1": 18, "speed_km_per_s": 3.6, "lifetime_ps": 61, "percent_of_heat": 1.1}], "heat_capacity_weighted_anharmonic_linewidth_percent_of_frequency": 1.3, "cubic_forces_at_classical_thermal_displacements_percent_of_harmonic": 21, "four_phonon_percent_of_heat_carrying_phonons_scattering": 6, "tunnelling_percent_of_conductivity": 3}, "structure": {"cell": {"a": 15.287, "b": 3.882, "c": 10.135, "beta": 117.94}, "sites": [["Gd", "4i", 0.0939, 0, 0.4517], ["Gd", "4i", 0.3624, 0, 0.2073], ["Cl", "4i", 0.1578, 0, 0.0086], ["Cl", "4i", 0.266, 0, 0.3787], ["Cl", "4i", 0.4519, 0, 0.7671]], "relaxed_in": "r²SCAN+rVV10", "starting_structure": "a measured one from the Crystallography Open Database"}, "ground_state": {"method": "r²SCAN+rVV10", "program": "dft", "energy_above_hull_meV_per_atom": 0, "magnetic_order": "antiferromagnetic"}, "notes_on_the_results": {"notes": ["The force constants were fitted to the forces in 142 randomly displaced supercells, without the long-range forces of Born charges, which couldn't be calculated.", "The direction of the lowest principal value lies 25° from c.", "The conductivity would be 7% higher without four-phonon scattering, and 3% lower in the relaxation-time approximation.", "Our own correction for the longest sound waves, which phono3py's mesh samples poorly, gives 9% of the conductivity.", "The grains' walls are taken to scatter every phonon. The conductivity in grains includes 0.09 W/(m K) of tunnelling, which was calculated again with the walls' scattering added to the modes' widths. The values by axis within one grain include tunnelling.", "By the fitted force constants, the lowest optical mode at Γ is 67 cm⁻¹, moving the atoms mostly along b, with 80% of its kinetic energy on Gd (72% on Gd1) and 20% on Cl (13% on Cl3); and the lowest mode of the waves that double the cell, at q = (0, 0, 1/2), is 25 cm⁻¹, moving the atoms mostly along b, with 76% of its kinetic energy on Gd (47% on Gd1 and 29% on Gd2) and 24% on Cl (12% on Cl2). Under 40 cm⁻¹ the fit can be off by tens of cm⁻¹, and can hide a weak instability. A mode can be low because its atoms are heavy, so these shares needn't show which atom is held most loosely.", "A separate calculation of its harmonic spectrum, by frozen waves, found no imaginary mode at its own wavevectors.", "The remaining notes are on the crystal's structure and ground state.", "At its size, the gap in r²SCAN+rVV10 is typically 20 to 40% too narrow, by our tests, and can be under half the real one."]}, "run_times": {"this_property": ["Drawing of randomly displaced supercells: 2 s on 4 vCPUs (AMD EPYC).", "r²SCAN+rVV10 single point, 146 runs (spin-polarised): from 11 s (30 atoms, 2×2×2 k-mesh) to 1.9 min (50 atoms, 18 k-points) on 16 vCPUs, summing to 82 min.", "PBEsol single point, 2 runs (10 atoms, spin-polarised): 15 s (36 k-points) and 42 s (160 k-points) on 4 vCPUs (AMD EPYC).", "PBEsol relaxation (10 atoms, 81 k-points, spin-polarised, 6 steps): 17 s on 16 vCPUs (AMD EPYC).", "PBEsol single point with band energies, 3 runs (10 atoms, 160 k-points, spin-polarised): from 19 s (bands at 30 k-points) to 37 s (bands at 141 k-points) on 16 vCPUs (AMD EPYC), summing to 76 s.", "phono3py and FourPhonon, phonon Boltzmann transport with three-phonon scattering and randomly sampled four-phonon processes, after a fit of force constants to given forces (10 atoms, 1,050 three-phonon q-points): 5.5 min on 16 vCPUs (Intel Xeon).", "Together these used 24 vCPU-hours."]}}